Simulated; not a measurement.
{"formula": "Cs2Hg6S7", "space_group": "P4_2nm", "property": "the gap and the moments in a hybrid functional", "method": {"name": "a hybrid functional, starting from the crystal as relaxed in r²SCAN+rVV10", "program": "dft", "settings": {"hybrid": "r2SCANh"}, "run_in": "r²SCANh", "as_run": ["The DFT code calculated the crystal as relaxed in r²SCAN+rVV10, with no atom moved, in r²SCANh, which has 10% exact exchange at every range, with the rest of exchange and correlation from r²SCAN."], "in_general": "Bands and any moments are made self-consistent in the hybrid from the ground state's magnetic order, with atoms held and without spin–orbit coupling. The less a crystal screens, the more exact exchange it needs. In our tests against 125 nonmagnetic solids' measured gaps, HSE06 was mostly nearer where PBE0 gave under 5 eV, which averaged 0.5 too wide. PBE0 was nearer above. Beyond 6.5 eV both fell short. The DFT code gives the levels and the moments, and our own scripts find the band edges among them."}, "notes": ["The DFT code calculated the crystal as relaxed in r²SCAN+rVV10, with no atom moved, in r²SCANh, which has 10% exact exchange at every range, with the rest of exchange and correlation from r²SCAN."], "structure": {"cell": {"a": 14.006, "c": 4.173}, "sites": [["Cs", "4c", 0.1694, 0.1694, 0], ["Hg", "4c", 0.4014, 0.4014, 0.1083], ["Hg", "8d", 0.0749, 0.652, 0.0085], ["S", "2a", 0, 0, 0.284], ["S", "4c", 0.3163, 0.3163, 0.5061], ["S", "8d", 0.0205, 0.3062, 0.5077]], "relaxed_in": "r²SCAN+rVV10", "starting_structure": "a measured one from the Crystallography Open Database"}, "values": {"band_gap_by_r²SCANh_in_eV": 1.52}, "notes_on_the_results": {"notes": ["Band gap (r²SCANh): 1.52 eV, direct, at Γ. r²SCAN+rVV10's own gap is 0.97 eV, and direct."]}, "run_times": {"this_calculation": ["r²SCANh single point (30 atoms, 12 k-points): 36 s on 32 vCPUs (Intel Xeon).", "r²SCANh single point with band energies (30 atoms, 12 k-points, bands at 1 k-point): 57 s on 32 vCPUs (AMD EPYC).", "Together these used 50 vCPU-minutes."]}}